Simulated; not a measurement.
{"formula": "Zr8MnGa2", "space_group": "Immm", "property": "orbital make-up of the electronic states", "method": {"name": "r²SCAN, with Löwdin's projections of the states", "program": "our DFT code", "known_error": "In our tests on 61 crystals, our DFT code and VASP agreed within 0.05 eV on a centre and 1 point on a share nine times in ten, but another choice of orbitals often changes a share by 10 to 60% of itself, and typically moves a centre by 0.1 eV, or by 0.3 for an early metal's d and 0.7 for a metal's p."}, "notes": ["Our DFT code projects the states on free atoms' orbitals, made orthogonal by Löwdin's method, and our own script averages over energy, so counts and shares are approximate.", "A shell's centre is the mean energy of the middle 80% of its filled states, over all its element's atoms, and its marks are the means around their 10% and 90% points. Its count includes its share of the bonds, so a formally empty shell has one too.", "Energies are from the Fermi level, and states are counted down to −12 eV, or −17 for Zr 4d, Ga 4s and Ga 4p. A shell may have gaps between its marks, so its centre is a mean and needn't be a level. Weight in a distant band can pull a mark far out, and the centre too.", "Densities of states are of both spins, and are converged to about 5%, except beside narrow peaks and in dips. Those at the Fermi level are averaged over about 0.1 eV, so beside a steep edge they take in its tail.", "The rest of the states lies in shells that aren't named, such as most elements' outer s, or in no orbital, as between the atoms. Most metals' empty p shells aren't projected on, so their neighbours' counts and shares take in part of that weight.", "The remaining notes are on the crystal's structure and ground state.", "r²SCAN can give a metal moments that are too large, or that the real one lacks, and can choose the wrong order."], "caution": "The crystal's structure or ground state is in some doubt; see the notes after the results.", "values": {"filled_shells": {"Zr 4d": {"electrons_per_atom": 3.1, "centre_eV": -1.54, "lower_mark_eV": -3.4, "upper_mark_eV": -0.3}, "Mn 3d": {"electrons_per_atom": 5.9, "centre_eV": -1.85, "lower_mark_eV": -2.7, "upper_mark_eV": -0.6}, "Ga 4s": {"electrons_per_atom": 1.2, "centre_eV": -6.7, "lower_mark_eV": -7.3, "upper_mark_eV": -4.4}, "Ga 4p": {"electrons_per_atom": 2.5, "centre_eV": -2.28, "lower_mark_eV": -3.7, "upper_mark_eV": -0.8}}, "states_at_the_fermi_level_per_eV_per_atom": 0.69, "mean_states_per_eV_per_atom_in_ranges_from_the_fermi_level": {"−1.5 to 0 eV": 1.03, "−0.3 to 0 eV": 0.89, "0 to 0.3 eV": 0.67, "0 to 1.5 eV": 0.84}, "shares_at_the_fermi_level_percent": {"Zr 4d": 76, "Mn 3d": 8, "Ga 4p": 6, "Ga 4s": 1, "the rest": 9}, "states_at_the_fermi_level_per_eV_per_atom_of_its_element": {"Zr 4d": 0.73, "Mn 3d": 0.65, "Ga 4s": 0.022, "Ga 4p": 0.22}}, "structure": {"cell": {"a": 4.968, "b": 6.459, "c": 14.024}, "sites": [["Zr", "4g", 0, 0.2585, 0], ["Zr", "4i", 0, 0, 0.1833], ["Zr", "8l", 0, 0.2337, 0.3675], ["Mn", "2b", 0, 0.5, 0.5], ["Ga", "4j", 0.5, 0, 0.3133]], "relaxed_in": "r²SCAN", "starting_structure": "a calculated one from the Alexandria database"}, "ground_state": {"method": "r²SCAN", "program": "our DFT code", "energy_above_hull_meV_per_atom": 143, "magnetic_order": "antiferromagnetic"}, "notes_on_the_results": {"notes": ["Within 1.5 eV of the Fermi level the density of states, per eV and atom and averaged over about 0.1 eV, is highest (1.19) at −0.70 eV. Within 1.5 eV of the Fermi level it is lowest (0.68) at +0.15 eV.", "The remaining notes are on the crystal's structure and ground state.", "In its magnetic order, a distortion shifts atoms by up to 0.05 Å, which is averaged out in the structure that is given."]}, "run_times": {"this_property": ["Our DFT code, r²SCAN single point with density of states (22 atoms, 8×8×8 k-mesh, 14×14×14 k-mesh for the density of states, spin-polarised): 15 min on 16 vCPUs (AMD EPYC)."]}}